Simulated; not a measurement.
{"formula": "HgBiAs", "space_group": "R3m", "property": "orbital make-up of the electronic states", "method": {"name": "r²SCAN+rVV10, with Löwdin's projections of the states", "program": "our DFT code", "known_error": "In our tests on 61 crystals, our DFT code and VASP agreed within 0.05 eV on a centre and 1 point on a share nine times in ten, but another choice of orbitals often changes a share by 10 to 60% of itself, and typically moves a centre by 0.1 eV, or by 0.3 for an early metal's d and 0.7 for a metal's p."}, "notes": ["Our DFT code projects the states on free atoms' orbitals, made orthogonal by Löwdin's method, and our own script averages over energy, so counts and shares are approximate.", "A shell's centre is the mean energy of the middle 80% of its filled states, over all its element's atoms, and its marks are the means around their 10% and 90% points. Its count includes its share of the bonds, so a formally empty shell has one too.", "Energies are from the Fermi level, and states are counted down to −17 eV. A shell may have gaps between its marks, so its centre is a mean and needn't be a level. Weight in a distant band can pull a mark far out, and the centre too.", "Densities of states are of both spins, and are converged to about 5%, except beside narrow peaks and in dips. Those at the Fermi level are averaged over about 0.1 eV, so beside a steep edge they take in its tail.", "The rest of the states lies in shells that aren't named, such as most elements' outer s, or in no orbital, as between the atoms. Most metals' empty p shells aren't projected on, so their neighbours' counts and shares take in part of that weight.", "These states are calculated without spin–orbit coupling, which would split Bi 6p and Hg 5d."], "values": {"filled_shells": {"Hg 5d": {"electrons_per_atom": 10.0, "centre_eV": -6.9, "lower_mark_eV": -7.1, "upper_mark_eV": -6.7}, "Bi 6s": {"electrons_per_atom": 1.9, "centre_eV": -11.26, "lower_mark_eV": -13.6, "upper_mark_eV": -6.0}, "Bi 6p": {"electrons_per_atom": 2.9, "centre_eV": -3.59, "lower_mark_eV": -8.9, "upper_mark_eV": -1.5}, "As 4s": {"electrons_per_atom": 1.8, "centre_eV": -10.86, "lower_mark_eV": -13.5, "upper_mark_eV": -5.5}, "As 4p": {"electrons_per_atom": 3.6, "centre_eV": -3.27, "lower_mark_eV": -7.4, "upper_mark_eV": -1.3}}, "states_at_the_fermi_level_per_eV_per_atom": 0.17, "mean_states_per_eV_per_atom_in_ranges_from_the_fermi_level": {"−1.5 to 0 eV": 0.24, "−0.3 to 0 eV": 0.12, "0 to 0.3 eV": 0.25, "0 to 1.5 eV": 0.47}, "shares_at_the_fermi_level_percent": {"As 4p": 43, "Bi 6p": 29, "Bi 6s": 5, "As 4s": 4, "the rest": 19}, "states_at_the_fermi_level_per_eV_per_atom_of_its_element": {"Hg 5d": 0.002, "Bi 6s": 0.023, "Bi 6p": 0.15, "As 4s": 0.018, "As 4p": 0.22}}, "structure": {"cell": {"a": 4.018, "c": 18.947}, "sites": [["Hg", "3a", 0, 0, 0], ["Bi", "3a", 0, 0, 0.4704], ["As", "3a", 0, 0, 0.2185]], "relaxed_in": "r²SCAN+rVV10", "starting_structure": "a calculated one from the Alexandria database"}, "ground_state": {"method": "r²SCAN+rVV10", "program": "our DFT code", "energy_above_hull_meV_per_atom": 104, "magnetic_order": "none"}, "notes_on_the_results": {"notes": ["Within 1.5 eV of the Fermi level the density of states, per eV and atom and averaged over about 0.1 eV, is highest (0.59) at the upper end of that range. Within 1.5 eV of the Fermi level it is lowest (0.11) at −0.25 eV."]}, "run_times": {"this_property": ["Our DFT code, r²SCAN+rVV10 single point with density of states (3 atoms, 10×10×10 k-mesh, 19×19×19 k-mesh for the density of states): 17 s on 16 vCPUs (AMD EPYC)."]}}